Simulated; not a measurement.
{"formula": "C8H14N4OS", "space_group": "P-1", "property": "spin–orbit splittings at the band edges", "method": {"name": "r²SCAN with spin–orbit coupling", "program": "dft", "known_error": "In our tests on 11 semiconductors with no atom heavier than tellurium, r²SCAN's split-off energies were typically 5% under the measured ones (in Carrier and Wei, arXiv:cond-mat/0403409), while its gaps are usually too narrow, and its spin splittings have had only one test against measurement (Sakano et al., arXiv:1205.3005)."}, "notes": ["The bands, and so the gap, were made self-consistent with spin–orbit coupling, with no atom moved.", "The crystal has an inversion, which with time reversal keeps every level twofold, so no band's spins are split.", "Coordinates of k are in the reciprocal axes of the conventional cell.", "The remaining notes are on the crystal's structure and ground state.", "In a crystal of molecules, the gap in r²SCAN+rVV10 was typically 35 to 45% narrower than by G₀W₀ in our tests."], "structure": {"cell": {"a": 6.327, "b": 8.989, "c": 9.772, "alpha": 77.07, "beta": 77.61, "gamma": 69.31}, "sites": [["C", "2i", 0.0284, 0.1803, 0.4347], ["C", "2i", 0.0694, 0.7215, 0.3124], ["C", "2i", 0.1146, 0.6786, 0.1647], ["C", "2i", 0.1106, 0.2866, 0.8887], ["C", "2i", 0.2515, 0.4992, 0.1655], ["C", "2i", 0.2616, 0.6914, 0.3865], ["C", "2i", 0.2519, 0.7806, 0.0629], ["C", "2i", 0.385, 0.06, 0.2358], ["H", "2i", 0.0724, 0.3185, 0.9948], ["H", "2i", 0.1658, 0.4236, 0.2441], ["H", "2i", 0.1558, 0.909, 0.0574], ["H", "2i", 0.2107, 0.159, 0.8948], ["H", "2i", 0.2629, 0.4691, 0.0612], ["H", "2i", 0.2151, 0.3549, 0.8185], ["H", "2i", 0.2825, 0.7507, 0.9564], ["H", "2i", 0.4618, 0.8055, 0.5428], ["H", "2i", 0.4243, 0.4712, 0.187], ["H", "2i", 0.4164, 0.7573, 0.0958], ["H", "2i", 0.4271, 0.0376, 0.1265], ["H", "2i", 0.4468, 0.156, 0.2438], ["H", "2i", 0.4653, 0.9502, 0.3051], ["H", "2i", 0.4575, 0.6203, 0.6081], ["O", "2i", 0.4634, 0.6201, 0.3489], ["N", "2i", 0.141, 0.2131, 0.6313], ["N", "2i", 0.1958, 0.7537, 0.5131], ["N", "2i", 0.1951, 0.1646, 0.5024], ["N", "2i", 0.3589, 0.7388, 0.5967], ["S", "2i", 0.0774, 0.1217, 0.2698]], "relaxed_in": "r²SCAN+rVV10", "starting_structure": "a measured one from the Crystallography Open Database"}, "values": {"r²SCAN_gap_without_the_coupling_eV": 3.13, "r²SCAN_gap_with_the_coupling_eV": 3.13, "valence_top_at": "zone-boundary point k = (0.5, 0, 0.5)", "conduction_bottom_at": "zone-boundary point k = (0.5, 0.5, 0)", "valence_spin_splitting_meV": 0, "valence_spin_splitting_coefficient_α_eV_Å": 0, "conduction_spin_splitting_meV": 0, "conduction_spin_splitting_coefficient_α_eV_Å": 0}, "ground_state": {"method": "r²SCAN+rVV10", "program": "dft", "energy_above_hull_meV_per_atom": 236, "magnetic_order": "none"}, "notes_on_the_results": {"notes": ["Without the coupling, neither edge is a threefold level that lies clear of the other bands, so no split-off energy is given.", "The remaining notes are on the crystal's structure and ground state.", "Its volume ends 8% smaller than in the measured structure from which it began. The calculation leaves out thermal and zero-point expansion."]}, "run_times": {"this_property": ["r²SCAN single point, 2 runs (56 atoms): 8 s (24 k-points) and 17 s (90 k-points) on 16 vCPUs (AMD EPYC).", "r²SCAN single point with band energies, 3 runs (56 atoms, 24 k-points): from 10 s (bands at 15 k-points) to 19 s (bands at 85 k-points) on 16 vCPUs (AMD EPYC), summing to 42 s.", "r²SCAN+SOC single point with band energies (56 atoms, 24 k-points, with a search for the band edges over many further k-points): 29 s on 16 vCPUs (Intel Xeon).", "Together these used 26 vCPU-minutes."]}}